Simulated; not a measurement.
{"formula": "RbK2PaF8", "space_group": "I-4m2", "property": "electric field gradients and quadrupole couplings", "method": {"name": "r²SCAN", "program": "dft", "known_error": "In our tests on 74 crystals, 83 quadrupole couplings of various elements lay typically 10% from the measured ones, and within 25% four times in five, though small ones can be far off."}, "notes": ["The gradients are for atoms at rest. Vzz is the tensor's principal value of largest size. A coupling is the size of eQVzz/h, for the isotope's tabulated quadrupole moment Q (Stone, IAEA, INDC(NDS)-0833, 2021). A site's number counts its element's sites in the structure's order. The gradients are calculated with harder PAW data than usual, which can change the gradients at elements other than Pa by about a tenth.", "Spin–orbit coupling is left out, which can move the gradients at and beside Pa. In our tests it moved some heavy elements' by next to nothing, and Bi's in Bi₂Se₃ by over half.", "The remaining notes are on the crystal's structure and ground state.", "Few compounds of Pa have been made, so a missing competing phase is likelier than usual.", "Where empty 5f levels set the gap, that in r²SCAN can be far narrower than a hybrid functional's, and we haven't tested it against measurement.", "With spin–orbit coupling a gap in r²SCAN is usually too narrow, so it needn't be nearer the real one than the gap without."], "values": {"sites": {"Rb": {"Vzz_1e21_V_per_m2": -3.44, "asymmetry": 0.0, "isotope": "87Rb", "quadrupole_coupling_size_MHz": 11.1, "highest_NQR_line_MHz": 5.54}, "K1": {"Vzz_1e21_V_per_m2": -1.41, "asymmetry": 0.0, "isotope": "39K", "quadrupole_coupling_size_MHz": 2.05, "highest_NQR_line_MHz": 1.03}, "K2": {"Vzz_1e21_V_per_m2": 2.07, "asymmetry": 0.0, "isotope": "39K", "quadrupole_coupling_size_MHz": 3.02, "highest_NQR_line_MHz": 1.51}, "Pa": {"Vzz_1e21_V_per_m2": 1.31, "asymmetry": 0.0, "Vzz_axis": "along c"}, "F": {"Vzz_1e21_V_per_m2": 5.05, "asymmetry": 0.09}}}, "structure": {"cell": {"a": 5.965, "c": 12.114}, "sites": [["Rb", "2a", 0, 0, 0], ["K", "2b", 0, 0, 0.5], ["K", "2c", 0, 0.5, 0.25], ["Pa", "2d", 0, 0.5, 0.75], ["F", "16j", 0.212, 0.2828, 0.6445]], "relaxed_in": "r²SCAN", "starting_structure": "a calculated one from the Alexandria database"}, "ground_state": {"method": "r²SCAN", "program": "dft", "energy_above_hull_meV_per_atom": 6, "magnetic_order": "none"}, "run_times": {"this_property": ["r²SCAN single point with electric field gradients (12 atoms, 200 k-points, 800 eV cutoff): 50 s on 4 vCPUs (Intel Xeon)."]}}